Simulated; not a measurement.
{"formula": "Ba4HfTi3O12", "space_group": "I4mm", "property": "barrier to an ion's migration", "of": {"ion": "Ba", "charge": 2, "mechanism": "vacancy", "path": "the easiest"}, "method": {"name": "HSE06 in a supercell, on paths from nudged elastic bands in the learned potential PET-MAD", "program": "The DFT code, with UPET 0.3.1 and ASE 3.30 for the paths"}, "notes": ["The barrier is the least energy, above the lowest form of one isolated vacancy, at which the hops that were found join into an endless path. The energy to make the vacancy, its binding to other defects, and zero-point motion are left out.", "The supercell has 80 atoms and repeats every 11.4 Å, with the crystal's lattice held. The vacancy is made by removing Ba²⁺, against a uniform background charge, so no polaron goes with it. The lattice is r²SCAN's, and HSE06's own could give another barrier. The potential has no notion of charge, so its own energies may be those of another charge.", "The potential's own values and the size corrections come from structures that the learned potential PET-MAD relaxed and DFT didn't. The potential was trained on r²SCAN, and has no notion of charge.", "Each energy has its own size correction, for the strain between the defect and its periodic copies, which the potential finds in a cell of 320 atoms. By a sum over point charges, the charge's interaction with its copies makes the barrier too high by about 0.8 eV divided by the static permittivity, which wasn't calculated.", "HSE06 samples the supercell's whole zone with one special k-point.", "Fixed settings of the search for hops, unless a run says otherwise: BFGS relaxes the defect's forms to 0.015 eV/Å or for 150 steps, whichever comes first. A band starts with 5 to 9 images between its ends, and has springs of 1 eV/Å² and the improved tangent. FIRE moves it to 0.3 eV/Å or for 25 steps, and then, with its top image climbing and looser limits for the others, to 0.04 eV/Å or for 80 steps. A band that passes a resting place is split there. A top image that hasn't settled is then moved on its own, by BFGS. A hop is given up if its ends relax to other places, if over 0.12 eV/Å is left on its top image, or if an atom jumps over 2.2 Å between images. In a larger cell BFGS relaxes each form and saddle to 0.01 eV/Å or for 110 steps, with a saddle kept from moving along its band. Any band still running 120 minutes into the search is stopped, and so is any relaxation at 180 minutes.", "Fixed settings of DFT's correction of a hop: it takes up to 10 quasi-Newton steps, which start from the potential's force constants and move no atom over 0.2 Å. They end once the next is predicted to change the energy by under 0.02 eV, or 0.06 after the last that is allowed, and that change is added. A saddle whose first forces reach 0.15 eV/Å (rms) is also tested by a step off it, if any step is left. HSE06 takes its own such steps after the semilocal functional's, from that one's geometry and force constants wherever it has settled the cell.", "The values leave out spin–orbit coupling.", "The remaining notes are on the crystal's structure and ground state.", "The gap in r²SCAN is typically 20 to 30% too narrow, by our tests."], "caution": "Some of these results are doubtful; see the notes after them.", "structure": {"cell": {"a": 8.061, "c": 8.185}, "sites": [["Ba", "8c", 0.2493, 0.2493, 0], ["Hf", "2a", 0, 0, 0.2527], ["Ti", "2a", 0, 0, 0.7507], ["Ti", "4b", 0, 0.5, 0.2377], ["O", "2a", 0, 0, 0.0001], ["O", "2a", 0, 0, 0.5129], ["O", "4b", 0, 0.5, 0.0154], ["O", "8d", 0.2496, 0, 0.7557], ["O", "8d", 0.2574, 0, 0.2584]], "relaxed_in": "r²SCAN", "starting_structure": "an ordered model of a disordered alloy, made by putting other elements into a structure from the Materials Project or the Crystallography Open Database and relaxing it with the learned potential PET-OMat"}, "values": {"barrier_eV": 4.4, "path_crosses_the_crystal": "in the ab plane", "hops_calculated_in_DFT": [{"between": "two Ba sites", "length_Å": 4.02, "direction": "along a", "saddle_above_the_lowest_form_eV": 4.1}, {"between": "two Ba sites", "length_Å": 4.04, "direction": "along a", "saddle_above_the_lowest_form_eV": 4.4}], "neighbours_of_the_moving_ion": {"at_the_limiting_saddle": "4 O at 2.35 to 2.42 Å and 1 Hf at 3.04 Å", "nearest_other_atom_there": "Ti at 3.05 Å", "nearest_O_there_had_they_not_moved": "1.96 to 2.10 Å", "nearest_O_when_it_is_on_its_lattice_site": "12 at 2.83 to 2.92 Å"}, "size_correction_in_the_barrier_eV": -0.22, "by_the_learned_potential_alone": {"barrier_eV": 4.69, "energies_along_the_limiting_hop_without_size_correction_eV": [0.0, 0.64, 2.17, 3.97, 4.92, 4.01, 2.2, 0.68, 0.06], "limiting_hop_bows_by_Å": 0.0}}, "ground_state": {"method": "r²SCAN", "program": "dft", "energy_above_hull_meV_per_atom": 8, "magnetic_order": "none"}, "notes_on_the_results": {"notes": ["In PET-MAD the perfect supercell is slightly unstable: relaxed from small random shifts, its atoms end up to 0.14 Å from their sites, and its energy falls by 4.5 meV per atom, or 0.36 eV in all. The hops are those of the distorted supercell, with one of each kind standing for the rest, though sites that should be alike differ by 0.06 eV.", "For comparison, r²SCAN by the DFT code puts the limiting saddle 4.67 eV above the same form of the vacancy, with the same correction for the cell's size, where HSE06 has 4.40.", "On the vacancy as r²SCAN had relaxed it, HSE06 found forces of 0.17 eV/Å (rms), and took 1 step, which moved atoms by up to 0.02 Å. On the saddle as r²SCAN had relaxed it, HSE06 found forces of 0.18 eV/Å (rms), and took 1 step, which moved atoms by up to 0.04 Å.", "The potential's own barrier is rough, as any over 3 eV is, since a potential learns few cells that are so squeezed.", "In the supercell the potential has 4.92 eV for the saddle that limits its own easiest path, and on the same structures, with no atom moved, a second potential, PET-OMat, has 4.92 eV.", "The search follows a limited number of forms and hops, and can miss a lower path. Of 8 candidate hops, 2 were followed to a saddle."]}, "run_times": {"this_property": ["HSE06 single point, 9 runs: from 19 s (20 atoms, 3×3×3 k-mesh) to 60 s (79 atoms, 1 k-point, charged cell) on 16 vCPUs (AMD EPYC), summing to 7.7 min.", "The learned potential PET-MAD, relaxations and nudged elastic bands for a vacancy's hops (79 atoms, at least 2 paths, minima and saddles relaxed again with 319 atoms): 3.0 min on 16 vCPUs (Intel Xeon).", "The learned potential PET-MAD, finite-difference Hessian to precondition DFT's steps, 3 runs (79 atoms): 67 to 68 s each on 4 vCPUs (Intel Xeon), summing to 3.4 min.", "r²SCAN single point, 6 runs (79 atoms, 1 k-point, charged cell): 19 to 21 s each on 4 vCPUs (AMD EPYC), summing to 2.0 min.", "Together these used 3.2 vCPU-hours."]}}